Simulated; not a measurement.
{"property": "formation energy and charge levels of a defect in a 2D semiconductor or insulator", "host": "monolayer GaS (GaSe type)", "formula": "GaS", "defect": "W on a site of Ga", "symbol": "W_Ga", "series": ["Atoms on a site of Ga, in monolayer GaS, with what is put in changing", "Monolayers with W on the site of a cation, with the host changing"], "method": "Plane-wave PAW DFT in our DFT code, on a free-standing monolayer that repeats only in its plane, with no symmetry and no vibrations. r²SCAN+rVV10 made 87 rough relaxations in a cell of 48 sites at one k-point, from different sites, remade bonds, random moves and net spins, and from the lowest neutral shapes among 120 relaxations in a learned potential. The search had no starts from the learned potential PET-MAD. In 3,051 other cases its starts gave a neutral form over 0.1 eV (4% of a typical gap) below the other first starts' in 1.0%, and such a form of another defect in 2.4%. That test covered only neutral states. r²SCAN+rVV10 relaxed the lowest few at each charge in the main cell of 144 sites at Γ, and HSE06, which has no dispersion here, relaxed the lowest few of those, and each charge's shape at the next. r²SCAN+rVV10 also tried HSE06's lowest. rev-vdW-DF2 relaxed only r²SCAN+rVV10's lowest, or failing that HSE06's. Each of these three functionals has its own lattice, which is held. Forces were brought under 0.025 eV/Å. The charges from −2 to +2 were tried. The screened hybrid is a single point on HSE06's structure. It is r²SCAN with a share of exact exchange that follows the sheet's calculated screening, from 15% at short range to 100% at long range. Spin–orbit coupling is only in the values that name it, which are single points with any moment along the normal. Each listed charge's lowest state in the main cell was tested by our DFT code's search for lower electronic states. A charged cell is corrected to a lone defect by our own form of the dielectric-slab correction (after Komsa and others, Phys. Rev. X 4, 031044), with r²SCAN+rVV10's static polarisabilities and the far atoms' potentials.", "lab_check_and_known_error": "This kind missed its lab check for levels, sites and ionisation energies, and passed it for the type of doping. The levels were measured by tunnelling in Mo and W dichalcogenides on substrates, while these sheets are free, and are themselves uncertain by 0.1 to 0.35 eV. With spin–orbit shifts added, HSE06's one-electron levels missed 21 measured depths by 0.30 eV on average (14% of the gap, against a mark of 10%), mostly by being shallower, and ordered 87% of clearly different pairs rightly. Its charge transition levels missed 12 by 0.29 eV (15%), the screened hybrid's by 0.27 (14%), and both ordered only 55% rightly. HSE06 had the measured type of doping in 24 of 26 cases, and the site, shape or spin in 10 of 14, some of them measured on thicker crystals, and two hosts' ionisation energies missed by 3% on average. Before doubtful measurements were set aside those were 25 of 29, 10 of 15 and, for three hosts, 6%. No formation energy was checked against a measurement. In r²SCAN+rVV10, and mostly in Mo and W dichalcogenides, a cell about twice as large moved formation energies and levels by 0.02 eV on average (under 1% of the mean energy or gap), though a shallow carrier's can move by 0.2. In that functional VASP repeated 49 formation energies to 0.02 eV on average (0.7% of their mean size), and 99 levels to under 0.01 eV (0.3% of the gap). In 59 cases from across this kind, a search with three times the starts found an HSE06 state that was over 0.1 eV lower (4% of a typical gap) at 10 of 195 charges, by up to 0.85 eV, though at none in a Mo or W dichalcogenide.", "definitions": "A defect counts as named while its guests stay near their sites and no other atom leaves its own by most of a bond. Other defects of the same atoms, such as swaps, weren't searched in full. Charge transition levels are thermodynamic, between the lowest shapes and spins found at each charge, and include the weakly screened energy of charging a sheet in vacuum. Of the band gaps, only the screened hybrid's and G₀W₀'s have that energy too, so a level just beyond another method's edge (a negative depth) can be inside a free sheet's gap. The screened hybrid's depths can be a few tenths of an eV too large, as its gap is mostly wider than G₀W₀'s and lacks spin–orbit coupling. A substrate or a dielectric would narrow the gap, and make donors and acceptors shallower. A carrier spreads over the cell if its mean weight on the outer half of the atoms is over 60% of that on all. A charge that is only such a carrier isn't counted, and a method that doesn't hold a charge has no value for its levels. A defect that is positive at mid-gap acts as a donor, and one that is negative as an acceptor, while a neutral one may still be a deep trap. There two charges are given where a level lies within 0.1 eV, and a neutral defect's spread carrier counts as given up. The screening length is 2π times the in-plane polarisability. One-electron levels are Kohn–Sham eigenvalues above that method's valence band, aligned by the far atoms with no charge correction. They're among the ten bands on either side of the last filled one, less those that spread over the cell. Without spin or spin–orbit coupling each holds two electrons. HSE06's solid reservoirs have r²SCAN+rVV10's cells, which are scaled to its own minimum unless they hold layers, chains or molecules. In a limit that is rich in one of the host's elements, the monolayer sets the other's, and no further compound is considered. A method in which the monolayer is unstable against its elements has no such limits. Heights count from the bent sheet, and nearest atoms are in Å from the defect's middle, with z along the normal. Moments are Hirshfeld's. A small v is a vacancy.", "notes": ["W_Ga(-1) is counted, in r²SCAN+rVV10 and the runs that start from it, with a net spin of 2 μB and another shape. There: One S lies 0.94 Å outwards and 0.43 Å sideways from a site of S, with 1 W at 2.20 Å and 1 Ga at 2.48 Å. From it, that site's other neighbours are 1 Ga at 3.03 Å. One W lies 0.58 Å outwards and 0.67 Å sideways from a site of Ga, with 3 S at 2.20, 2.40 and 2.43 Å and 3 Ga at 2.66, 2.73 and 2.97 Å. Those two sites are 2.32 Å apart.", "In the screened hybrid the charge -2 is stable over less than 0.15 eV, which is within the method's error."], "host_values": {"lattice_constants_Å": {"HSE06": [3.598], "r²SCAN+rVV10": [3.577], "rev-vdW-DF2": [3.61]}, "bonds_in_HSE06_Å": {"Ga–S": [2.33], "Ga–Ga": [2.46]}, "band_gap_eV": {"HSE06": 3.24, "screened hybrid": 4.29, "r²SCAN+rVV10": 2.81, "rev-vdW-DF2": 2.43, "r²SCAN+rVV10 with spin–orbit coupling": 2.8, "G₀W₀ from r²SCAN, on HSE06's structure": 4.25}, "valence_band_from_the_vacuum_eV": {"HSE06": -6.78, "screened hybrid": -7.34, "r²SCAN+rVV10": -6.49, "rev-vdW-DF2": -6.45, "r²SCAN+rVV10 with spin–orbit coupling": -6.49}, "static_screening_length_in_r²SCAN+rVV10_Å": 32.8, "carriers_trapped_by_the_perfect_sheet": {"about": "In the same cells and methods, the sheet with no defect was searched for a pair of holes or of electrons that traps itself, from joined atoms and broken bonds, and in HSE06 for a single carrier, from a few distortions. A positive depth means that they are lower trapped than in the band, and a negative one that the state is metastable. No barrier to trapping was calculated, and none of this was checked against a measurement.", "states": [{"carriers": "two electrons", "structure_in_HSE06": "Of the host's atoms, these have drawn together: Ga–Ga from 4.36 to 2.71 Å. Of the host's atoms, these have drawn apart: Ga–S from 2.33 to 3.26 Å and Ga–S from 2.33 to 3.27 Å.", "transition": "(0/-2)", "below_the_conduction_band_eV": {"HSE06": -0.64, "screened hybrid": -0.13, "r²SCAN+rVV10": -0.77}}, {"carriers": "a hole", "structure_in_HSE06": "No bond is made or broken. The largest moment is 0.12 μB, on Ga.", "transition": "(+1/0)", "above_the_valence_band_eV": {"HSE06": -0.27, "screened hybrid": 0.25}}, {"carriers": "two holes", "structure_in_HSE06": "Of the host's atoms, these have drawn apart: Ga–Ga from 2.46 to 4.32 Å.", "transition": "(+2/0)", "above_the_valence_band_eV": {"HSE06": -0.43, "screened hybrid": 0.01, "r²SCAN+rVV10": -0.83}}]}, "formation_energy_eV_per_formula_unit": {"HSE06": -1.55, "r²SCAN+rVV10": -1.46, "rev-vdW-DF2": -1.28}}, "formation_energy_when_neutral_eV": {"from bcc W and solid Ga (Cmce)": {"HSE06": 3.79, "r²SCAN+rVV10": 3.89, "rev-vdW-DF2": 3.86}, "on the two limits": "They are lower bounds, since a guest's own compounds with the host's elements may form first, which can raise them by several eV.", "Ga-rich, with W from bcc W": {"HSE06": 3.79, "r²SCAN+rVV10": 3.89, "rev-vdW-DF2": 3.86}, "S-rich, with W from bcc W": {"HSE06": 2.24, "r²SCAN+rVV10": 2.42, "rev-vdW-DF2": 2.58}}, "charge_with_the_Fermi_level_at_mid_gap": {"HSE06": "0", "screened hybrid": "0", "r²SCAN+rVV10": "0", "rev-vdW-DF2": "0"}, "charges_stable_within_the_gap": {"HSE06": [1, 0, -1], "screened hybrid": [1, 0, -1, -2]}, "charge_transition_levels": [{"transition": "(+2/+1)", "from_the_vacuum_eV": {"HSE06": -7.43, "screened hybrid": -7.58, "r²SCAN+rVV10": -7.39, "rev-vdW-DF2": -7.18, "r²SCAN+rVV10 with spin–orbit coupling": -7.38}, "above_the_valence_band_eV": {"HSE06": -0.66, "screened hybrid": -0.24, "r²SCAN+rVV10": -0.9, "rev-vdW-DF2": -0.73, "r²SCAN+rVV10 with spin–orbit coupling": -0.89}, "below_the_conduction_band_eV": {"HSE06": 3.9, "screened hybrid": 4.53, "r²SCAN+rVV10": 3.71, "rev-vdW-DF2": 3.16, "r²SCAN+rVV10 with spin–orbit coupling": 3.69}, "notes_on_the_results": {"caution": ["In HSE06 and the screened hybrid the perfect sheet's own level for trapped holes is deeper than this one or within 0.2 eV of it, so in this step the defect holds them little better, if at all."]}}, {"transition": "(+1/0)", "from_the_vacuum_eV": {"HSE06": -5.54, "screened hybrid": -5.6, "r²SCAN+rVV10": -5.46, "rev-vdW-DF2": -5.47, "r²SCAN+rVV10 with spin–orbit coupling": -5.46}, "above_the_valence_band_eV": {"HSE06": 1.23, "screened hybrid": 1.74, "r²SCAN+rVV10": 1.03, "rev-vdW-DF2": 0.97, "r²SCAN+rVV10 with spin–orbit coupling": 1.04}, "below_the_conduction_band_eV": {"HSE06": 2.0, "screened hybrid": 2.55, "r²SCAN+rVV10": 1.77, "rev-vdW-DF2": 1.46, "r²SCAN+rVV10 with spin–orbit coupling": 1.77}}, {"transition": "(0/-1)", "caution": "Some of these results are doubtful; see the notes after them.", "from_the_vacuum_eV": {"HSE06": -4.28, "screened hybrid": -4.3, "r²SCAN+rVV10": -4.29, "rev-vdW-DF2": -4.7, "r²SCAN+rVV10 with spin–orbit coupling": -4.3}, "above_the_valence_band_eV": {"HSE06": 2.49, "screened hybrid": 3.04, "r²SCAN+rVV10": 2.2, "rev-vdW-DF2": 1.75, "r²SCAN+rVV10 with spin–orbit coupling": 2.19}, "below_the_conduction_band_eV": {"HSE06": 0.74, "screened hybrid": 1.26, "r²SCAN+rVV10": 0.6, "rev-vdW-DF2": 0.68, "r²SCAN+rVV10 with spin–orbit coupling": 0.61}, "notes_on_the_results": {"caution": ["At the charge -1, r²SCAN+rVV10 has another shape or spin than HSE06, and rev-vdW-DF2 starts from that."]}}, {"transition": "(-1/-2)", "caution": "Some of these results are doubtful; see the notes after them.", "from_the_vacuum_eV": {"HSE06": -3.12, "screened hybrid": -3.1, "r²SCAN+rVV10": -3.16, "rev-vdW-DF2": -3.23, "r²SCAN+rVV10 with spin–orbit coupling": -3.15}, "above_the_valence_band_eV": {"HSE06": 3.65, "screened hybrid": 4.24, "r²SCAN+rVV10": 3.33, "rev-vdW-DF2": 3.22, "r²SCAN+rVV10 with spin–orbit coupling": 3.34}, "below_the_conduction_band_eV": {"HSE06": -0.42, "screened hybrid": 0.05, "r²SCAN+rVV10": -0.53, "rev-vdW-DF2": -0.79, "r²SCAN+rVV10 with spin–orbit coupling": -0.53}, "notes_on_the_results": {"caution": ["In the screened hybrid the perfect sheet's own level for trapped electrons is deeper than this one or within 0.2 eV of it, so in this step the defect holds them little better, if at all. At the charge -1, r²SCAN+rVV10 has another shape or spin than HSE06, and rev-vdW-DF2 starts from that. At the charge -2 the same atoms were 0.7 eV lower as another defect, in HSE06, which isn't counted."]}}], "agreement_of_the_methods": "HSE06, r²SCAN+rVV10 and rev-vdW-DF2 agree on the sign of the formation energy from the elements, and span 0.10 eV, or 3% of the largest. HSE06, screened hybrid, r²SCAN+rVV10 and rev-vdW-DF2 agree on its charge at mid-gap. From the vacuum, the 4 functionals' (+2/+1) levels span 0.40 eV, or 12% of HSE06's gap. From the vacuum, the 4 functionals' (+1/0) levels span 0.14 eV, or 4% of HSE06's gap. From the vacuum, the 4 functionals' (0/-1) levels span 0.42 eV, or 13% of HSE06's gap. From the vacuum, the 4 functionals' (-1/-2) levels span 0.13 eV, or 4% of HSE06's gap.", "states": [{"charge": 2, "method": "HSE06", "net_spin_μB": 1, "structure": "One W lies 0.39 Å outwards from a site of Ga, with 3 S at 2.18 and 2.24 (×2) Å and 1 Ga at 2.65 Å.", "largest_moments_μB": ["W 0.74", "S 0.08", "S 0.06"], "Bader_charges_e": ["W +1.36"], "one_electron_levels_in_the_gap_eV": {"HSE06": ["0.96: up, empty, 47% on W, 35% on S, 18% on Ga", "1.76 (×2): up, empty, 41% on S, 39% on W, 21% on Ga", "2.56: up, empty, 39% on S, 31% on Ga, 30% on W", "1.27: down, empty, 49% on W, 32% on S, 19% on Ga", "1.64: down, empty, 49% on W, 29% on S, 21% on Ga", "1.93: down, empty, 39% on S, 39% on W, 22% on Ga", "2.00: down, empty, 39% on S, 38% on W, 23% on Ga", "2.72: down, empty, 38% on S, 35% on Ga, 27% on W"], "r²SCAN+rVV10 with spin–orbit coupling": ["0.37: empty", "0.67: empty", "1.01: empty", "1.29 (×2): empty", "1.42: empty", "1.49: empty", "2.10: empty", "2.21: empty"]}, "charge_correction_eV": 3.11, "nearest_atoms": ["W 0.00 0.00 1.62", "S 1.85 -1.08 2.06", "S -0.05 2.14 2.24", "S -1.87 -1.04 2.29", "Ga -0.02 0.00 -1.03"]}, {"charge": 1, "method": "HSE06", "net_spin_μB": 2, "structure": "One W lies 0.34 Å outwards from a site of Ga, with 3 S at 2.28 Å and 1 Ga at 2.63 Å.", "largest_moments_μB": ["W 1.48", "S 0.08", "S 0.08", "S 0.08"], "Bader_charges_e": ["W +1.26"], "one_electron_levels_in_the_gap_eV": {"HSE06": ["0.05 (×2): up, filled, 44% on S, 33% on W, 23% on Ga", "2.03 (×2): up, empty, 40% on W, 37% on S, 23% on Ga", "2.71: up, empty, 38% on S, 31% on Ga, 31% on W", "2.25 (×2): down, empty, 49% on W, 27% on S, 24% on Ga", "2.42 (×2): down, empty, 36% on S, 36% on W, 28% on Ga", "3.00: down, empty, 42% on Ga, 37% on S, 21% on W"], "r²SCAN+rVV10 with spin–orbit coupling": ["0.12: filled", "0.17: filled", "1.45: empty", "1.57 (×2): empty", "1.75: empty", "1.89: empty", "1.93: empty", "2.29: empty", "2.48: empty"]}, "charge_correction_eV": 0.78, "nearest_atoms": ["W 0.00 0.00 1.59", "Ga 0.00 0.00 -1.04", "S 0.00 2.16 2.31", "S 1.87 -1.08 2.31", "S -1.87 -1.08 2.31"]}, {"charge": 0, "method": "HSE06", "net_spin_μB": 3, "structure": "One W lies 0.36 Å outwards and 0.23 Å sideways from a site of Ga, with 3 S at 2.32 and 2.34 (×2) Å and 1 Ga at 2.59 Å.", "largest_moments_μB": ["W 2.11", "S 0.12", "S 0.12", "S 0.10", "Ga 0.08"], "Bader_charges_e": ["W +1.09"], "one_electron_levels_in_the_gap_eV": {"HSE06": ["0.39 (×2): up, filled, 46% on W, 36% on S, 18% on Ga", "1.17: up, filled, 44% on W, 37% on S, 20% on Ga", "2.47: up, empty, 38% on W, 36% on S, 26% on Ga", "3.00: up, empty, 37% on S, 34% on Ga, 29% on W", "2.79: down, empty, 39% on W, 34% on Ga, 26% on S", "2.88: down, empty, 37% on Ga, 35% on S, 28% on W", "3.00: down, empty, 40% on W, 32% on Ga, 28% on S", "3.05: down, empty, 39% on Ga, 37% on S, 24% on W"], "r²SCAN+rVV10 with spin–orbit coupling": ["0.48: filled", "0.56: filled", "1.25: filled", "2.00: empty", "2.14: empty", "2.29: empty", "2.43: empty", "2.49: empty", "2.62: empty"]}, "nearest_atoms": ["W 0.00 0.00 1.64", "Ga -0.18 0.10 -0.94", "S 1.87 -1.08 2.51", "S -2.07 -0.90 2.26", "S -0.26 2.24 2.27", "Ga 3.47 0.12 1.23", "Ga 1.62 -3.07 1.23"], "next_states_found": [{"higher_by_eV": {"HSE06": 0.24}, "net_spin_μB": 1, "structure": "One W lies 0.34 Å outwards and 0.06 Å sideways from a site of Ga, with 3 S at 2.29, 2.31 and 2.33 Å and 1 Ga at 2.57 Å."}]}, {"charge": -1, "method": "HSE06", "net_spin_μB": 4, "structure": "One W lies 0.29 Å outwards from a site of Ga, with 3 S at 2.39 Å and 1 Ga at 2.55 Å.", "largest_moments_μB": ["W 2.63", "Ga 0.14", "S 0.14", "S 0.14", "S 0.14", "Ga 0.07", "Ga 0.06"], "Bader_charges_e": ["W +0.89"], "one_electron_levels_in_the_gap_eV": {"HSE06": ["0.05 (×2): up, filled, 64% on S, 35% on Ga", "0.77 (×2): up, filled, 56% on W, 29% on S, 16% on Ga", "1.76 (×2): up, filled, 43% on W, 34% on S, 23% on Ga", "3.14: up, empty, 39% on Ga, 37% on S, 24% on W", "0.07 (×2): down, filled, 64% on S, 36% on Ga"], "r²SCAN+rVV10 with spin–orbit coupling": ["0.10 (×2): filled", "0.18: filled", "0.24: filled", "0.70: filled", "0.80: filled", "1.03: filled", "1.09: filled", "2.00: empty", "2.33: empty", "2.43: empty", "2.74: empty"]}, "charge_correction_eV": 0.76, "nearest_atoms": ["W 0.00 0.00 1.59", "Ga 0.00 0.00 -0.96", "S 1.94 -1.13 2.39", "S -0.01 2.25 2.40", "S -1.95 -1.12 2.40", "Ga 1.79 3.11 1.27", "Ga -1.80 -3.12 1.27", "Ga 3.60 0.00 1.26", "Ga -3.61 0.00 1.27", "Ga -1.82 3.12 1.27", "Ga 1.79 -3.13 1.26"], "next_states_found": [{"higher_by_eV": {"HSE06": 0.08}, "net_spin_μB": 2, "structure": "One S lies 0.89 Å outwards and 0.45 Å sideways from a site of S, with 1 W at 2.20 Å and 1 Ga at 2.45 Å. From it, that site's other neighbours are 1 Ga at 3.01 Å. One W lies 0.57 Å outwards and 0.66 Å sideways from a site of Ga, with 3 S at 2.20, 2.41 and 2.44 Å and 3 Ga at 2.66, 2.75 and 3.05 Å. Those two sites are 2.33 Å apart."}]}, {"charge": -2, "method": "HSE06", "net_spin_μB": 3, "structure": "One S lies 0.96 Å outwards and 0.68 Å sideways from a site of S, with 1 W at 2.30 Å and 1 Ga at 2.32 Å. From it, that site's other neighbours are 1 Ga at 3.25 Å. One W lies 0.47 Å outwards and 0.64 Å sideways from a site of Ga, with 3 S at 2.30, 2.41 and 2.57 Å and 3 Ga at 2.63, 2.65 and 3.04 Å. Those two sites are 2.34 Å apart.", "largest_moments_μB": ["W 2.09", "S 0.21", "S 0.10", "S 0.08", "Ga 0.08", "Ga 0.06", "Ga 0.06"], "Bader_charges_e": ["S -0.88", "W +0.96"], "one_electron_levels_in_the_gap_eV": {"HSE06": ["0.01: up, filled, 61% on S, 37% on Ga", "0.21: up, filled, 62% on S, 36% on Ga", "0.27: up, filled, 60% on S, 34% on Ga, 5% on W", "0.93: up, filled, 52% on W, 28% on S, 20% on Ga", "1.09: up, filled, 39% on Ga, 32% on S, 30% on W", "1.47: up, filled, 37% on S, 37% on W, 26% on Ga", "1.83: up, filled, 46% on S, 41% on W, 13% on Ga", "0.05 (×3): down, filled, 63% on S, 37% on Ga", "0.11: down, filled, 62% on S, 34% on Ga", "0.26: down, filled, 63% on S, 36% on Ga", "0.46: down, filled, 54% on S, 36% on Ga, 10% on W", "1.48: down, filled, 47% on Ga, 38% on S, 16% on W", "3.13: down, empty, 44% on Ga, 32% on S, 23% on W"], "r²SCAN+rVV10 with spin–orbit coupling": ["0.02 (×2): filled", "0.05 (×2): filled", "0.11: filled", "0.21: filled", "0.26: filled", "0.30: filled", "0.44: filled", "1.02: filled", "1.12: filled", "1.37: filled", "1.46: filled", "1.96: filled", "2.54: empty"]}, "charge_correction_eV": 3.16, "nearest_atoms": ["S 0.69 0.16 3.35", "W -1.00 0.23 1.79", "Ga -1.36 0.52 -0.80", "Ga -0.03 -2.15 1.18", "Ga 1.99 0.68 1.50", "S -3.25 -0.48 2.27", "S -1.45 2.68 2.41", "S 2.21 2.87 2.36", "S 1.95 -3.36 2.24", "S 3.95 -0.38 2.32", "Ga -3.20 3.69 1.32", "Ga -5.03 0.62 1.26", "Ga 0.30 3.75 1.35"], "next_states_found": [{"higher_by_eV": {"HSE06": 0.19}, "net_spin_μB": 5, "structure": "One W lies 0.06 Å outwards from a site of Ga, with 3 S at 2.47 Å and 1 Ga at 2.54 Å."}]}], "lowest_neutral_shapes_of_the_search": [{"method": "r²SCAN+rVV10, roughly, in the small cell", "above_the_lowest_eV": 0.0, "net_spin_μB": 3, "structure": "One W lies 0.35 Å outwards and 0.23 Å sideways from a site of Ga, with 3 S at 2.33 Å and 1 Ga at 2.57 Å."}, {"method": "r²SCAN+rVV10, roughly, in the small cell", "above_the_lowest_eV": 0.62, "net_spin_μB": 3, "structure": "One S lies 1.00 Å inwards and 0.32 Å sideways from a site of S, with 3 Ga at 2.38 (×2) and 2.51 Å and 1 W at 2.58 Å. One W lies 0.29 Å inwards and 0.32 Å sideways from a site of Ga, with 4 S at 2.41 (×2), 2.44 and 2.58 Å and 1 Ga at 2.51 Å. Those two sites are 4.07 Å apart."}, {"method": "r²SCAN+rVV10, roughly, in the small cell", "above_the_lowest_eV": 1.26, "net_spin_μB": 1, "structure": "One W lies 0.68 Å inwards and 1.01 Å sideways from a site of Ga, with 4 S at 2.45, 2.53 and 2.58 (×2) Å and 5 Ga at 2.52, 2.88 (×2) and 3.06 (×2) Å. Around a taken site of Ga, S–S has closed from 3.58 to 3.07 Å, Ga–S has closed from 4.07 to 3.49 Å and Ga–S has closed from 4.07 to 3.50 Å. The sheet bends by 0.2 Å across the cell."}], "run_times": ["r²SCAN+rVV10 single point in our DFT code (48 atoms): 14 s on 4 vCPUs (AMD EPYC).", "r²SCAN+rVV10 rough relaxations of the search, up to eight in turn, in our DFT code, 21 runs (48 atoms): 109 to 2,005 s each on 4 vCPUs (AMD EPYC 9755).", "relaxations with a learned potential, and not DFT (48 atoms): 5 s on one shared H100.", "r²SCAN+rVV10 single point in our DFT code, 7 runs (144 atoms): 38 to 263 s each on 16 vCPUs (AMD EPYC, AMD EPYC 9755).", "r²SCAN+rVV10 relaxation in our DFT code, 10 runs (144 atoms): 210 to 371 s each on 16 vCPUs (AMD EPYC 9755, Intel Xeon 6975P-C).", "HSE06 single point in our DFT code (144 atoms): 14 s on one H200.", "HSE06 relaxation in our DFT code, 17 runs (144 atoms): 18 to 32 s each on one H100.", "HSE06 search for a lower electronic state in our DFT code, 6 runs (144 atoms): 35 to 59 s each on one H100.", "r²SCAN+rVV10 search for a lower electronic state in our DFT code, 6 runs (144 atoms): 380 to 605 s each on 16 vCPUs (AMD EPYC 9755).", "screened hybrid single point in our DFT code (144 atoms): 35 s on one H200.", "screened hybrid single point with a search for a lower electronic state in our DFT code, 5 runs (144 atoms): 113 to 149 s each on one H100.", "rev-vdW-DF2 single point in our DFT code (144 atoms): 43 s on 16 vCPUs (AMD EPYC).", "rev-vdW-DF2 relaxation with a search for a lower electronic state in our DFT code, 5 runs (144 atoms): 401 to 507 s each on 16 vCPUs (AMD EPYC 9755).", "r²SCAN+rVV10 spin–orbit single point in our DFT code (144 atoms): 12 s on one H200.", "r²SCAN+rVV10 spin–orbit single point with a search for a lower electronic state in our DFT code, 5 runs (144 atoms): 36 to 51 s each on one H100."]}